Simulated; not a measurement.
{"formula": "SiO2", "space_group": "I-42d", "property": "electric field gradients and quadrupole couplings", "method": {"name": "r²SCAN", "program": "dft", "known_error": "In our tests on 74 crystals, 83 quadrupole couplings of various elements lay typically 10% from the measured ones, and within 25% four times in five, though small ones can be far off."}, "notes": ["The gradients are for atoms at rest. Vzz is the tensor's principal value of largest size. A coupling is the size of eQVzz/h, for the isotope's tabulated quadrupole moment Q (Stone, IAEA, INDC(NDS)-0833, 2021).", "The remaining notes are on the crystal's structure and ground state.", "A real form can lie above another if it is made at high pressure or temperature. DFT can also misrank two forms, as r²SCAN puts rutile above anatase, and hcp Co above bcc.", "The gap in r²SCAN is typically 20 to 30% too narrow, by our tests."], "caution": "The crystal's structure or ground state is in some doubt; see the notes after the results.", "structure": {"cell": {"a": 4.946, "c": 7.314}, "sites": [["Si", "4a", 0, 0, 0], ["O", "8d", 0.0981, 0.25, 0.125]], "relaxed_in": "r²SCAN", "starting_structure": "a calculated one from the Open Quantum Materials Database"}, "values": {"sites": {"Si": {"Vzz_1e21_V_per_m2": -0.058, "asymmetry": 0.0}, "O": {"Vzz_1e21_V_per_m2": 9.1, "asymmetry": 0.17, "Vzz_axis": "at 18° to its shortest bond (to Si)", "isotope": "17O", "quadrupole_coupling_size_MHz": 5.63, "highest_NQR_line_MHz": 1.68}}}, "measured": ["Measured on SiO2 (P41212): field gradient asymmetry 0.125 (for O).", "Measured on SiO2 (P41212): quadrupole coupling 5.3 MHz (for O, for ¹⁷O)."], "ground_state": {"method": "r²SCAN", "program": "dft", "energy_above_hull_meV_per_atom": 6, "magnetic_order": "none"}, "notes_on_the_results": {"notes": ["By Löwdin's projections, O's p orbital along the axis of Vzz holds 1.59 electrons, and the two across it 1.82 each on average. These counts move charge from anions to cations, so they compare only between sites with like neighbours, and to about 0.03 electron. In our tests such counts followed large changes of a gradient, but not always those of about 10%.", "The remaining notes are on the crystal's structure and ground state.", "The crystal's relaxation began in space group Cc with 6 atoms in the primitive cell, and ended within 0.03 Å of the higher symmetry of space group I-42d.", "The crystal lies 6 meV per atom above another structure of this formula, a measured one (COD 9005017) in space group P3_221."]}, "run_times": {"this_property": ["r²SCAN single point with electric field gradients (6 atoms, 432 k-points): 14 s on 4 vCPUs (Intel Xeon).", "r²SCAN single point (6 atoms, 432 k-points): 20 s on 4 vCPUs (Intel Xeon).", "Together these used 2.3 vCPU-minutes."]}}